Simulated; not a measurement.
{"formula": "AgBi(CO3)2", "space_group": "C2/c", "property": "band gap under pressure", "method": {"name": "r²SCAN, from cells of slightly less and more volume with the shape and atoms relaxed, at 0 K", "program": "dft", "known_error": "In our tests of r²SCAN on nine mostly stiff crystals without moments, the gap's dE/d ln V was on average 1.0 eV from the measured one and its dE/dP 7 meV per GPa, though a soft crystal's error per GPa can be many times that."}, "notes": ["The slopes leave out spin–orbit coupling, which can change them.", "The remaining notes are on the crystal's structure and ground state.", "r²SCAN puts Cu's and Ag's filled d levels too high, so such a compound's gap is typically 0.8 to 1.5 eV too narrow, and can close.", "With spin–orbit coupling a gap in r²SCAN is usually too narrow, so it needn't be nearer the real one than the gap without."], "caution": "Some of these results are doubtful; see the notes after them.", "values": {"gap_slope_with_pressure_meV_per_GPa": 7.2, "gap_slope_with_log_volume_eV": -0.28, "least_direct_gap_slope_with_log_volume_eV": -0.88, "hydrostatic_bulk_modulus_GPa": 38.7}, "structure": {"cell": {"a": 10.017, "b": 8.238, "c": 7.559, "beta": 122.5}, "sites": [["Ag", "4e", 0, 0.0605, 0.25], ["Bi", "4e", 0, 0.5843, 0.25], ["C", "8f", 0.2393, 0.3708, 0.289], ["O", "8f", 0.0929, 0.3746, 0.1272], ["O", "8f", 0.1514, 0.1951, 0.7188], ["O", "8f", 0.239, 0.0546, 0.5467]], "relaxed_in": "r²SCAN", "starting_structure": "a calculated one from the Alexandria database"}, "ground_state": {"method": "r²SCAN", "program": "dft", "energy_above_hull_meV_per_atom": 34, "band_gap_eV": 3.32, "band_gap_with_spin_orbit_eV": 2.73, "magnetic_order": "none"}, "notes_on_the_results": {"notes": ["With 2% less and more volume (steps of 0.02 in ln V), and the shape and atoms relaxed, the pressure changes by +0.84 and −0.71 GPa, which is a bulk modulus of 38.7 GPa. Each 1% of volume changes a by −0.16%, b by 0.96% and c by 0.25%, and the angles too.", "The r²SCAN gap changes by +7 meV when squeezed and by −5 meV when stretched, so dE/d ln V is −0.28 eV and dE/dP is 7.2 meV per GPa.", "The least direct gap changes by +20 meV when squeezed and by −16 meV when stretched, so its dE/d ln V is −0.88 eV and its dE/dP is 22.8 meV per GPa.", "In this method a strain lowers the structure's energy, so it is mechanically unstable, and these results are for it with its symmetry kept.", "A slope of under 1 eV in the volume is within the method's error, so even its sign is unsure."]}, "run_times": {"this_property": ["r²SCAN relaxation in a fixed cell, 7 runs (20 atoms, 150 k-points): from 16 s (6 steps) to 29 s (8 steps) on 16 vCPUs (AMD EPYC), summing to 2.8 min.", "r²SCAN single point with band energies, 3 runs (20 atoms, 36 k-points): from 8 s (bands at 46 k-points) to 9 s (bands at 63 k-points) on 16 vCPUs (AMD EPYC), summing to 25 s.", "Together these used 52 vCPU-minutes."]}}